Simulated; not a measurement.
{"formula": "SbSeI", "space_group": "P2_1/m", "property": "spin–orbit splittings at the band edges", "method": {"name": "r²SCAN with spin–orbit coupling", "program": "dft", "known_error": "In our tests on 11 semiconductors with no atom heavier than tellurium, r²SCAN's split-off energies were typically 5% under the measured ones (in Carrier and Wei, arXiv:cond-mat/0403409), while its gaps are usually too narrow, and its spin splittings have had only one test against measurement (Sakano et al., arXiv:1205.3005)."}, "notes": ["The bands, and so the gap, were made self-consistent with spin–orbit coupling, with no atom moved.", "The crystal has an inversion, which with time reversal keeps every level twofold, so no band's spins are split.", "Coordinates of k are in the reciprocal axes of the conventional cell.", "The remaining notes are on the crystal's structure and ground state.", "The gap in r²SCAN+rVV10 is typically 20 to 30% too narrow, by our tests.", "With spin–orbit coupling a gap in r²SCAN+rVV10 is usually too narrow, so it needn't be nearer the real one than the gap without."], "caution": "The crystal's structure or ground state is in some doubt; see the notes after the results.", "structure": {"cell": {"a": 7.338, "b": 4.136, "c": 6.826, "beta": 92.27}, "sites": [["Sb", "2e", 0.2208, 0.25, 0.007], ["Se", "2e", 0.9232, 0.25, 0.7687], ["I", "2e", 0.6137, 0.25, 0.287]], "relaxed_in": "r²SCAN+rVV10", "starting_structure": "a calculated one from the Open Quantum Materials Database"}, "values": {"r²SCAN_gap_without_the_coupling_eV": 1.17, "r²SCAN_gap_with_the_coupling_eV": 1.0, "valence_top_at": "near k = (0.5, 0.13, 0)", "conduction_bottom_at": "zone-boundary point k = (0, 0, 0.5)", "valence_spin_splitting_meV": 0, "valence_spin_splitting_coefficient_α_eV_Å": 0, "conduction_spin_splitting_meV": 0, "conduction_spin_splitting_coefficient_α_eV_Å": 0}, "measured": ["Measured on SbSeI (SbSI type, Pnma): band gap 1.61 eV.", "Measured on SbSeI (Pnma): band gap 1.7 eV.", "Measured on SbSeI (Pnma): band gap 1.7 eV (single crystal, indirect)."], "ground_state": {"method": "r²SCAN+rVV10", "program": "dft", "energy_above_hull_meV_per_atom": 32, "magnetic_order": "none"}, "notes_on_the_results": {"notes": ["Without the coupling, the conduction edge at the zone-boundary point k = (0, 0, 0.5) has three levels within 792 meV. With it, the second pair of levels there lies 757 meV higher than the first, and the third 1.13 eV higher. The closest fit to one threefold level has a split-off energy of 657 meV. That doesn't count as a value, since levels so far apart may be unrelated, and fit by chance.", "Without the coupling, the valence edge isn't a threefold level that lies clear of the other bands, so it gets no split-off energy.", "The remaining notes are on the crystal's structure and ground state.", "The crystal lies 32 meV per atom above another structure of this formula, a measured one (COD 1008204) in space group Pnma, whose strongest bonds, judged by their lengths, form chains."]}, "run_times": {"this_property": ["r²SCAN single point, 2 runs (6 atoms): 6 s (48 k-points) and 17 s (192 k-points) on 4 vCPUs (Intel Xeon).", "r²SCAN single point with band energies, 3 runs (6 atoms, 48 k-points): from 12 s (bands at 15 k-points) to 16 s (bands at 101 k-points) on 4 vCPUs (Intel Xeon), summing to 41 s.", "r²SCAN+SOC single point with band energies (6 atoms, 48 k-points, with a search for the band edges over many further k-points): 10 s on 16 vCPUs (Intel Xeon).", "Together these used 6.9 vCPU-minutes."]}}